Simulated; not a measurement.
{"formula": "Li3LaBi2S6", "space_group": "C2/m", "property": "band gap", "method": {"name": "HSE06, without phonons or spin–orbit coupling, but for the values that name the coupling", "program": "dft", "known_error": "In our tests on 56 compounds of Tl, Pb or Bi, HSE06 without spin–orbit coupling missed the measured gap by 0.5 eV on average, and was usually too wide."}, "notes": ["HSE06's band edges were sought on its k-mesh, at points where the ground state's bands lie at or near their edges, and where its own levels pointed to a narrower gap. So a place that symmetry doesn't fix is usually taken from those bands, and is only rough.", "The change that spin–orbit coupling makes to the gap is from HSE06 made self-consistent with it.", "In our tests on 16 gaps under 4 eV, HSE06 with the coupling was 0.2 eV narrower than measured on average, and it can be 1 eV narrower in an ionic crystal.", "Coordinates of k are in the reciprocal axes of the conventional cell."], "values": {"band_gap_eV": 2.74, "gap_type": "indirect", "valence_top_at": "zone-boundary point k = (0, 1, 0)", "conduction_bottom_at": "near k = (0, 0, 0.17)", "least_direct_gap_eV": 2.84, "least_direct_gap_at": "zone-boundary point k = (0, 1, 0)", "band_gap_with_spin_orbit_eV": 2.06, "least_direct_gap_with_spin_orbit_eV": 2.32}, "structure": {"cell": {"a": 6.966, "b": 12.155, "c": 6.679, "beta": 109.39}, "sites": [["Li", "2a", 0, 0, 0], ["Li", "4g", 0, 0.311, 0], ["La", "2d", 0, 0.5, 0.5], ["Bi", "4h", 0, 0.1646, 0.5], ["S", "4i", 0.2397, 0, 0.7581], ["S", "8j", 0.2472, 0.1693, 0.2403]], "relaxed_in": "r²SCAN", "starting_structure": "a calculated one from the Alexandria database"}, "ground_state": {"method": "r²SCAN", "program": "dft", "energy_above_hull_meV_per_atom": 19, "band_gap_eV": 2.41, "band_gap_with_spin_orbit_eV": 1.76, "magnetic_order": "none"}, "run_times": {"this_property": ["HSE06 single point with band energies, 2 runs (12 atoms): 10 s (36 k-points, bands at 5 k-points) and 13 s (20 k-points, bands at 2 k-points) on 16 vCPUs.", "HSE06+SOC single point with band energies (12 atoms, 20 k-points, bands at 2 k-points): 1.9 min on 16 vCPUs (Intel Xeon).", "Together these used 36 vCPU-minutes."]}}